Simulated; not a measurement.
{"formula": "MgGeP2", "space_group": "P-4m2", "property": "Bader charges", "method": {"name": "r²SCAN, with Bader's analysis of the density", "program": "our DFT code", "known_error": "In our tests on over 100 crystals, our DFT code's and VASP's mean charges of an element differed by 0.01 e in the median, and by about 0.3 e at most, in perchlorates, where our DFT code's match a calculation with all the electrons."}, "notes": ["A Bader charge is not an oxidation state: in a salt it's usually smaller, and in an alloy it also counts how the atoms share the space.", "Our own script averages the atoms' charges, and gives any maximum of the density on a bond between two like atoms of a non-metal or metalloid to those atoms."], "structure": {"cell": {"a": 3.85, "c": 5.927}, "sites": [["Mg", "1a", 0, 0, 0], ["Ge", "1c", 0.5, 0.5, 0.5], ["P", "2g", 0, 0.5, 0.2693]], "relaxed_in": "r²SCAN", "starting_structure": "a calculated one from the Materials Project"}, "values": {"mean_charges_e": {"Mg": 1.62, "Ge": 0.79, "P": -1.2}, "mean_basin_volumes_Å3": {"Mg": 6.6, "Ge": 17.2, "P": 32.0}}, "ground_state": {"method": "r²SCAN", "program": "our DFT code", "energy_above_hull_meV_per_atom": 72, "magnetic_order": "none"}, "notes_on_the_results": {"notes": ["The remaining notes are on the crystal's structure and ground state.", "Another structure of this formula, one from the Materials Project in space group I-42d, lies 68 meV per atom below the crystal.", "At its size, the gap in r²SCAN is typically 20 to 40% too narrow, by our tests, and can be under half the real one."]}, "run_times": {"this_property": ["Our DFT code, r²SCAN single point with Bader charges (4 atoms, 400 k-points): 6 s on 4 vCPUs (AMD EPYC)."]}}